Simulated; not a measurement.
{"formula": "LiRa3IrO6", "space_group": "C2/c", "property": "relaxed structure and formation energy", "method": {"name": "r²SCAN", "program": "Our DFT code, and our DFT code for spin–orbit coupling, in r²SCAN's locally collinear form", "known_error": "On oxides and halides in our tests, it missed measured formation enthalpies by 0.07 eV per atom and volumes by 1% on average."}, "notes": ["A learned potential took the relaxation's first steps, and DFT finished it. No distortion of lower symmetry was looked for, except any that an order of spins or orbitals brings, so the crystal may be unstable against one.", "The values with spin–orbit coupling rest on a further run, with no atom moved and the spins started along c. All the others leave it out. In our tests on six compounds, our DFT code and VASP differed by 0.01 eV per atom on average in the coupling's effect on the formation energy.", "The hull is built from a list of measured and predicted phases of these elements, in the same method. Most of those were relaxed by a learned potential and then loosely by DFT, which in a few left the potential's cell as it was.", "In our tests the cohesive energies of 22 transition metals missed by 0.4 eV per atom on average, and a compound carries its elements' errors in proportion.", "A label such as Ra1 counts that element's sites, in the structure's order.", "The formation energy is relative to bcc Li, bcc Ra, fcc Ir and O₂ molecules.", "Nearly all the compounds of Ra from which the hull is built are copies of like elements' compounds, so a missing competing phase is likelier than usual.", "Radium has no stable isotope, so this crystal is radioactive.", "With spin–orbit coupling a gap in r²SCAN is usually too narrow, so it needn't be nearer the real one than the gap without.", "The magnetic orders were compared without spin–orbit coupling, which is strong on Ir, and can change which is lowest.", "r²SCAN can choose the wrong magnetic order, or give one to a crystal that really has none."], "caution": "Some of these results are doubtful; see the notes after them.", "values": {"formation_energy_eV_per_atom": -2.137, "energy_above_hull_meV_per_atom": 0, "cohesive_energy_eV_per_atom": 4.88, "band_gap_eV": 0.39, "gap_is_direct": false, "least_direct_gap_eV": 0.45, "density_g_per_cm3": 8.84, "volume_Å3_per_atom": 16.62, "magnetic_order": "antiferromagnetic", "kind_of_order_is_decided_in_this_method": false, "net_moment_μB_per_formula_unit": 0.0, "formation_energy_with_spin_orbit_eV_per_atom": -2.149, "band_gap_with_spin_orbit_eV": 0.28, "dimensions_of_bonding": 3, "is_polar": false, "nearest_neighbours_Å": {"Ir–O": 1.94, "Li–O": 2.23, "Ra–O": 2.69}, "neighbours": {"Li": "6 O (2 at 2.23, 2 at 2.29 and 2 at 2.48 Å) [distorted LiO₆ trigonal prism]", "Ra1 and Ra2": "8 O at 2.69 to 2.97 Å", "Ir": "6 O (2 at 1.94 and 4 at 2.03 Å) [IrO₆ octahedron, angles 86 to 94°]", "O1, O2 and O3": "1 Ir at 1.94 to 2.03 Å, 1 Li at 2.23 to 2.48 Å and 4 Ra at 2.69 to 2.97 Å"}, "shortest_distances_of_other_pairs_Å": {"Li–Ir": 2.93, "Ra–Ir": 3.48, "Li–Ra": 3.58, "Ra–Ra": 3.81}, "lowest_mixture_of_other_formulas": [{"formula": "LiRa3Ir2O9", "space_group": "P6_3/mmc", "share_of_atoms": 0.455, "formation_energy_eV_per_atom": -1.941, "structure_is_by_analogy": true}, {"formula": "RaO", "space_group": "Fm-3m", "share_of_atoms": 0.242, "formation_energy_eV_per_atom": -2.527, "structure_is_by_analogy": true}, {"formula": "Ra2IrO4", "space_group": "P4/mmm", "share_of_atoms": 0.212, "formation_energy_eV_per_atom": -2.025, "structure_is_by_analogy": true}, {"formula": "Li2O", "space_group": "Fm-3m", "share_of_atoms": 0.091, "formation_energy_eV_per_atom": -1.982, "structure_is_from": "the Materials Project"}], "energy_above_that_mixture_meV_per_atom": -32}, "structure": {"cell": {"a": 10.001, "b": 10.431, "c": 7.041, "beta": 95.24}, "sites": [["Li", "4e", 0, 0.7378, 0.25], ["Ra", "4e", 0, 0.395, 0.25], ["Ra", "8f", 0.1752, 0.0701, 0.3933], ["Ir", "4c", 0.25, 0.25, 0], ["O", "8f", 0.0708, 0.1644, 0.0328], ["O", "8f", 0.139, 0.4032, 0.904], ["O", "8f", 0.2342, 0.1867, 0.7403]], "relaxed_in": "r²SCAN", "before_relaxation": {"source": "a guess, made by putting other elements into another crystal's structure, with its cell estimated from like compounds, by learned potentials and a fit to DFT's volumes", "space_group": "R-3c", "cell": {"a": 10.263, "c": 11.785}, "sites": [["Li", "6a", 0, 0, 0.25], ["Ra", "18e", 0.3583, 0, 0.25], ["Ir", "6b", 0, 0, 0], ["O", "36f", 0.0181, 0.1653, 0.3947]]}}, "notes_on_the_results": {"notes": ["The crystal's relaxation began in space group R-3c with 22 atoms in the primitive cell, and didn't keep that symmetry.", "Through its 6 O, Li shares faces with 2 Ir, edges with 9 Ra, and corners with 6 Ra. Through its 8 O, each Ra shares faces with 4 Ra and 2 Ir, edges with 3 Li and 4 Ra, and corners with 2 Li, 4 Ra and 2 Ir. Through its 6 O, Ir shares faces with 2 Li and 6 Ra, and corners with 6 Ra.", "No other structure of this formula was found to lie lower.", "The magnetic order is undecided, since the lowest states are too close to rank with confidence.", "The gap depends on the order: in r²SCAN and on the same k-points, another state, with a net moment of 2.0 μB per formula unit, has a gap that is 0.28 eV narrower.", "Against the structure on which the magnetic orders were first compared, the lowest one's relaxation strains the crystal by up to 1.8% and shifts atoms by up to 0.13 Å.", "The band gap is indirect, from the zone-boundary point k = (0.5, 0.5, −0.5) to the zone-boundary point k = (0.5, 0.5, 0). The least direct gap lies at a point near k = (0.24, 0.36, 0.05). Here k is in the reciprocal axes of the conventional cell.", "Spin–orbit coupling changes the gap by at most a third, and on average narrows the direct gaps by under a third of the least one, so the bands are taken not to be inverted by it.", "Without a U, the gap in r²SCAN of a compound with moments on an open d shell can be several times too narrow.", "By the formula's charges, its Ir has four 5d electrons, and in an octahedron spin–orbit coupling usually leaves such an ion with no moment (J = 0). So the real crystal may well have no moments on Ir, and no order of them. In our tests K₂OsBr₆ and Ba₂YIrO₆ kept their moments even with the coupling, though both are really non-magnetic (Warzanowski et al., doi:10.1103/PhysRevB.108.125120, 2023; and Hammerath et al., arXiv:1707.06027, 2017).", "The two runs' gaps are 0.28 eV with the coupling and 0.41 eV without it. The gap with the coupling is given as it stands, so its difference from the ground state's own gap includes the change of PAW data. With the coupling, single spins ended up to 70° from their starting order and axis, so its changes include that.", "With spin–orbit coupling, Ir's spin density can point many ways within each atom, and r²SCAN has no unique form for that. The run with it takes the locally collinear form, which follows the spin's direction at each point. The gap and Ir's spin can depend strongly on that choice, and on the code. The projected form, which is our DFT code's default and takes only the spin along one axis, tends to give narrower gaps, and the multicollinear form wider ones. None is known to be the most accurate. We haven't tested this form's energies or densities of states against another code."]}, "run_times": {"relaxation_and_ground_state": ["The learned potential PET-MAD, first guess at the structure, which DFT may not use (22 atoms): 18 s on 4 vCPUs (Intel Xeon).", "Our DFT code, r²SCAN single point, 4 runs (22 atoms): from 34 s (54 k-points, light settings) to 1.7 min (54 k-points, spin-polarised, light settings) on 4 vCPUs (Intel Xeon), summing to 5.1 min.", "Our DFT code, r²SCAN single point, 16 runs (spin-polarised): from 29 s (22 atoms, 54 k-points, light settings) to 7.8 min (44 atoms, 60 k-points) on 16 vCPUs (Intel Xeon), summing to 37 min.", "Our DFT code, r²SCAN relaxation, 3 runs (spin-polarised): from 3.4 min (22 atoms, 112 k-points, 7 steps) to 31 min (44 atoms, 48 k-points, 12 steps) on 16 vCPUs (Intel Xeon), summing to 56 min.", "Our DFT code, r²SCAN single point with band energies, 3 runs (22 atoms, 120 k-points, spin-polarised): from 2.8 min (bands at 88 k-points) to 4.2 min (bands at 30 k-points) on 16 vCPUs (Intel Xeon), summing to 11 min.", "Our DFT code, r²SCAN single point with band energies (22 atoms, 36 k-points, bands at 19 k-points, spin-polarised): 37 s on 16 vCPUs (Intel Xeon).", "Our DFT code, r²SCAN+SOC single point with band energies (22 atoms, 36 k-points, bands at 19 k-points, with a search for the band edges over many further k-points): 9.2 min on 16 vCPUs (Intel Xeon).", "Together these used 31 vCPU-hours."]}}